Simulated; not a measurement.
{"material": "amorphous SiO₂/largely crystalline HfO₂ with an oxide layer of 50% Ta and 50% Y, at 3.6×10¹⁴ cations/cm²", "family": "thinner and thicker dipole layers between amorphous silica and largely crystalline hafnia", "design": {"dopant": "Y", "codopant": "Ta", "share": 50, "cations": 4}, "added_cations_1e14_per_cm2": {"Ta": 1.81, "Y": 1.81}, "method": "Learned potentials made this structure. NEP89 quenched the two films, and PET-MAD relaxed them, and then, with every mass set to 25 u, melted the middle of the stack at 5000 K, held it at 3200 K for 4.5 ps, cooled it to 1400 K in 9 ps and then to 100 K, and relaxed it. r²SCAN at 500 eV (PAW, Γ point, dipole correction) then relaxed it for up to 12 steps, towards 0.12 eV/Å. Atoms tagged 0 stayed where the potentials put them, and those tagged 2 moved as one body. The undoped stacks' and crystalline oxides' values were calculated beforehand in the DFT code, with the same PAW files. A threshold shift is the vacuum step of a blank, which is the same stack with a layer of HfO₂, less this stack's. The blank's layer has as many cations as this one. What HSE06 adds to the blank is taken from a blank with eight. No cell was tested for whether bonds still join the silica to the hafnia.", "check_against_measurements": "At this dose the method failed its check. With La, Al and Y, mean shifts from the blank were 0.165 V off, where predicting no shift gives 0.166, though the three came out in the measured order. From the stack with no layer, which wasn't the check's zero, they were 0.05 V off. The measured values were interpolated or scaled from other doses, and the other elements and quantities are unchecked at this one. Measured with Ta alone, in other stacks: about +0.1 V from a cap of unknown dose (Sato et al., VLSI Symposium 2008). Measured with Y alone, in other stacks: −0.14 V for 0.1 nm of its oxide, and −0.22 V for 0.7 nm (Zheng et al., IEEE Transactions on Electron Devices, 2022).", "limits": "There is no silicon channel, gate metal or fixed charge, and the layer was put at the interface by hand. The potentials have no explicit long-range electrostatics. PET-MAD's energies favour large dipoles more than r²SCAN's do, so it probably exaggerates differences between layers. The slab's free faces can set its gap. The melt's height is fixed by an assumed volume for each oxide, which the added thickness mostly repeats.", "note": "This is one small glass. Its step scatters from glass to glass by 0.6 to 1.2 V, depending on the layer, so only the mean of many is a prediction. A state's shares are as the DFT code divides it among the atoms, and another division would give other shares.", "zero_of_the_shifts": "The blank only adds HfO₂ to HfO₂, which should shift nothing, yet its vacuum step lies 0.21 ± 0.05 V from that of the stack with no layer, for an unknown cause. So the zero of these shifts is unsure by about that much, and those from the blank were mostly more negative than the measured ones. This layer's mean shift is negative from the blank and positive from the stack with no layer, so the calculation doesn't show which way it moves a threshold.", "threshold_shift_of_all_cells_V": {"mean": -0.13, "standard_error": 0.082, "cells": 127, "mean_from_the_stack_with_no_layer": 0.084}, "r2SCAN": {"vacuum_step_hafnia_less_silica_eV": -0.161, "slab_gap_eV": 3.448, "highest_filled_state_shares": {"O": 0.95, "Si": 0.04, "Hf": 0.0, "Y": 0.0, "Ta": 0.0}, "lowest_empty_state_shares": {"O": 0.6, "Si": 0.39, "Hf": 0.0, "Y": 0.0, "Ta": 0.0}, "threshold_shift_V": -1.214, "largest_force_left_eV_per_angstrom": 0.05, "dopants": {"Ta": {"effective_coordination_number": 4.95, "oxygen_bond_angstrom": 1.943, "share_of_its_oxygens_on_Si": 0.44, "share_of_its_oxygens_on_Hf": 0.44}, "Y": {"effective_coordination_number": 5.3, "oxygen_bond_angstrom": 2.246, "share_of_its_oxygens_on_Si": 0.36, "share_of_its_oxygens_on_Hf": 0.64}}, "Si_O_Si_bridges": 39, "oxygens_on_one_Si": 16, "O_O_bonds": 0}, "structure_from_the_learned_potentials": {"cell_angstrom": [10.5, 10.5, 28.0], "elements": "O O O O Si O O Si O O O Si O O Si O O Si O O O O O O O O O O Si O Si O Si O O Si O Si O O O O Si O Si O O Si O O Si Si Si O O Si O O O O O Si Si O Si Si O Si Si Si O O O O O O O O O O Hf Hf Hf Hf Hf O Hf O O Hf Hf O O O O O O O O Hf O O O Hf Hf O Hf O O Hf Hf O Hf O O Hf O O O O O O Hf O O Hf Hf Hf O O Hf Hf Hf O Hf O O O O O O O O O Y O Ta O Y O O O Ta O O O", "tags": "010000101011000010001100101101100111011101101010101010001111111000110110212121212221211122121222221122121221111222212111122112112111222211111221111111111111", "positions_angstrom": [[1.927, 1.31, 7.654], [8.358, 7.547, 13.489], [3.949, 4.829, 5.882], [0.362, 1.265, 5.533], [1.901, 1.433, 6.021], [4.692, 8.739, 5.398], [7.386, 2.609, 16.315], [2.369, 4.428, 6.012], [8.856, 0.509, 14.482], [0.579, 6.617, 7.456], [1.352, 6.912, 11.293], [4.406, 5.816, 15.392], [9.398, 4.539, 7.233], [5.057, 4.369, 8.083], [8.849, 8.543, 6.078], [2.846, 0.21, 5.506], [8.834, 2.232, 12.597], [0.757, 1.27, 8.77], [10.086, 7.746, 5.357], [2.122, 8.178, 5.877], [8.429, 9.932, 12.15], [9.59, 5.424, 11.804], [7.41, 8.107, 5.445], [7.438, 3.297, 8.459], [5.717, 3.597, 10.552], [5.612, 6.641, 6.692], [5.081, 7.796, 9.4], [1.9, 5.094, 13.329], [5.364, 5.053, 6.652], [5.144, 6.035, 11.423], [5.432, 4.486, 11.922], [6.166, 9.104, 7.516], [8.04, 3.655, 6.982], [6.83, 4.478, 12.74], [0.204, 5.102, 9.55], [9.979, 8.482, 8.825], [9.86, 1.13, 7.965], [9.211, 0.671, 12.862], [2.416, 0.415, 10.827], [1.891, 2.622, 12.359], [2.357, 2.89, 5.459], [0.431, 9.726, 8.948], [6.037, 6.894, 10.36], [6.804, 4.389, 6.171], [1.338, 1.382, 11.561], [1.598, 4.3, 7.468], [4.563, 0.822, 12.305], [5.981, 8.136, 6.209], [6.205, 9.044, 13.171], [1.528, 5.65, 5.258], [3.879, 10.32, 11.236], [9.491, 1.085, 6.378], [6.272, 4.216, 9.183], [8.904, 10.156, 5.926], [3.611, 9.394, 7.704], [0.962, 7.053, 5.939], [2.744, 2.997, 14.785], [9.711, 7.449, 9.972], [7.14, 7.836, 11.088], [3.691, 9.072, 12.283], [6.822, 5.739, 9.47], [7.579, 8.543, 12.497], [2.686, 3.754, 16.231], [8.875, 8.168, 7.652], [4.966, 9.235, 8.595], [0.256, 5.11, 7.971], [4.014, 3.359, 17.152], [2.669, 3.719, 13.304], [3.306, 9.262, 6.105], [0.051, 6.22, 10.767], [4.772, 10.264, 9.842], [8.444, 2.309, 6.158], [2.621, 6.627, 22.68], [2.49, 2.845, 19.153], [2.617, 1.378, 22.683], [4.377, 0.617, 17.192], [6.119, 9.067, 22.739], [9.718, 5.364, 18.989], [4.366, 1.417, 20.729], [6.114, 9.821, 15.571], [9.62, 5.256, 21.209], [4.37, 2.67, 22.313], [0.87, 7.919, 22.311], [9.766, 4.342, 16.96], [7.868, 7.92, 22.31], [9.512, 2.75, 18.241], [0.811, 6.792, 18.556], [9.622, 0.376, 19.114], [7.868, 1.42, 20.728], [0.87, 2.669, 22.312], [0.919, 1.79, 18.612], [2.62, 9.068, 22.742], [0.586, 7.831, 14.492], [0.871, 4.141, 20.923], [0.865, 1.418, 20.727], [2.62, 3.818, 22.74], [9.618, 6.624, 22.681], [7.867, 6.669, 20.726], [5.125, 6.209, 16.845], [2.643, 9.932, 16.99], [6.118, 6.626, 22.681], [9.62, 3.815, 22.734], [1.341, 8.462, 17.558], [2.622, 0.006, 21.214], [9.515, 6.934, 15.025], [6.119, 1.377, 22.683], [6.119, 5.256, 21.21], [9.325, 4.764, 14.841], [5.408, 4.542, 15.183], [5.804, 9.618, 17.568], [4.181, 1.928, 18.714], [7.869, 9.392, 20.923], [6.119, 0.006, 21.213], [9.62, 9.064, 22.734], [6.12, 3.818, 22.738], [7.84, 1.629, 18.653], [4.367, 6.667, 20.724], [8.554, 7.824, 16.56], [6.415, 8.009, 18.612], [2.674, 6.009, 18.971], [6.077, 5.456, 19.044], [4.369, 4.14, 20.923], [4.369, 7.918, 22.311], [4.208, 6.944, 14.316], [4.048, 8.587, 17.771], [7.87, 2.67, 22.311], [8.021, 6.771, 18.48], [6.067, 4.242, 17.072], [4.369, 9.39, 20.924], [2.574, 0.306, 19.004], [8.705, 4.182, 13.003], [4.526, 6.828, 18.652], [9.621, 0.006, 21.211], [0.873, 9.392, 20.924], [2.62, 5.255, 21.21], [7.869, 4.142, 20.922], [6.141, 0.294, 19.152], [3.364, 9.856, 15.016], [6.135, 2.789, 18.598], [9.609, 7.948, 18.933], [1.21, 3.433, 16.921], [9.62, 1.374, 22.684], [0.868, 6.667, 20.726], [2.909, 5.335, 15.937], [2.303, 7.238, 13.227], [7.778, 0.173, 17.19], [4.819, 10.125, 13.835], [0.172, 6.075, 16.744], [9.831, 9.497, 17.404], [7.887, 5.182, 17.131], [0.626, 1.974, 10.162], [4.165, 3.892, 12.674], [7.245, 0.961, 15.388], [0.277, 0.527, 12.43], [5.866, 1.329, 14.238], [0.952, 0.574, 16.963]]}, "structure_after_r2SCAN": {"cell_angstrom": [10.5, 10.5, 28.0], "elements": "O O O O Si O O Si O O O Si O O Si O O Si O O O O O O O O O O Si O Si O Si O O Si O Si O O O O Si O Si O O Si O O Si Si Si O O Si O O O O O Si Si O Si Si O Si Si Si O O O O O O O O O O Hf Hf Hf Hf Hf O Hf O O Hf Hf O O O O O O O O Hf O O O Hf Hf O Hf O O Hf Hf O Hf O O Hf O O O O O O Hf O O Hf Hf Hf O O Hf Hf Hf O Hf O O O O O O O O O Y O Ta O Y O O O Ta O O O", "tags": "010000101011000010001100101101100111011101101010101010001111111000110110212121212221211122121222221122121221111222212111122112112111222211111221111111111111", "positions_angstrom": [[1.927, 1.31, 7.654], [8.505, 7.705, 13.322], [3.949, 4.829, 5.882], [0.362, 1.265, 5.533], [1.901, 1.433, 6.021], [4.692, 8.739, 5.398], [7.632, 2.964, 15.91], [2.369, 4.428, 6.012], [9.076, 0.604, 14.331], [0.579, 6.617, 7.456], [1.551, 7.0, 11.093], [4.657, 6.189, 15.21], [9.398, 4.539, 7.233], [5.057, 4.369, 8.083], [8.849, 8.543, 6.078], [2.846, 0.21, 5.506], [9.073, 2.338, 12.476], [0.757, 1.27, 8.77], [10.086, 7.746, 5.357], [2.122, 8.178, 5.877], [8.641, 10.053, 11.95], [9.814, 5.544, 11.831], [7.41, 8.107, 5.445], [7.438, 3.297, 8.459], [5.82, 3.656, 10.544], [5.612, 6.641, 6.692], [5.076, 7.815, 9.415], [2.145, 5.264, 13.164], [5.364, 5.053, 6.652], [5.331, 6.106, 11.436], [5.628, 4.553, 11.911], [6.166, 9.104, 7.516], [8.04, 3.655, 6.982], [7.067, 4.539, 12.646], [0.24, 5.116, 9.547], [9.984, 8.528, 8.822], [9.86, 1.13, 7.965], [9.421, 0.762, 12.72], [2.543, 0.592, 10.672], [2.046, 2.765, 12.278], [2.357, 2.89, 5.459], [0.444, 9.772, 8.948], [6.136, 6.961, 10.31], [6.804, 4.389, 6.171], [1.489, 1.53, 11.475], [1.598, 4.3, 7.468], [4.652, 1.005, 12.183], [5.981, 8.136, 6.209], [6.388, 9.25, 12.961], [1.528, 5.65, 5.258], [3.985, 10.482, 11.135], [9.491, 1.085, 6.378], [6.303, 4.26, 9.155], [8.904, 10.156, 5.926], [3.611, 9.394, 7.704], [0.962, 7.053, 5.939], [2.925, 3.216, 14.713], [9.79, 7.48, 9.963], [7.266, 7.951, 10.925], [3.812, 9.235, 12.163], [6.858, 5.795, 9.376], [7.745, 8.69, 12.316], [2.967, 4.083, 16.094], [8.875, 8.168, 7.652], [4.966, 9.235, 8.595], [0.256, 5.11, 7.971], [4.33, 3.718, 16.965], [2.858, 3.862, 13.207], [3.306, 9.262, 6.105], [0.212, 6.289, 10.714], [4.884, 10.346, 9.762], [8.444, 2.309, 6.158], [2.954, 7.002, 22.5], [2.834, 3.186, 18.969], [2.95, 1.752, 22.503], [4.7, 0.963, 17.024], [6.452, 9.442, 22.559], [10.022, 5.719, 18.813], [4.699, 1.792, 20.549], [6.346, 10.084, 15.403], [9.952, 5.63, 21.029], [4.702, 3.045, 22.133], [1.203, 8.294, 22.131], [10.06, 4.674, 16.806], [8.201, 8.294, 22.131], [9.791, 3.091, 18.062], [1.114, 7.146, 18.36], [9.937, 0.721, 18.923], [8.201, 1.794, 20.548], [1.202, 3.044, 22.132], [1.238, 2.155, 18.441], [2.952, 9.442, 22.563], [0.755, 8.046, 14.225], [1.203, 4.516, 20.743], [1.198, 1.793, 20.547], [2.952, 4.193, 22.561], [9.95, 6.998, 22.501], [8.199, 7.044, 20.546], [5.383, 6.539, 16.664], [2.937, 10.279, 16.856], [6.45, 7.001, 22.501], [9.952, 4.19, 22.554], [1.633, 8.8, 17.342], [2.954, 0.38, 21.034], [9.711, 7.184, 14.861], [6.452, 1.752, 22.503], [6.452, 5.631, 21.03], [9.598, 4.984, 14.718], [5.677, 4.944, 14.946], [6.1, 9.954, 17.413], [4.526, 2.287, 18.531], [8.201, 9.767, 20.743], [6.452, 0.381, 21.033], [9.952, 9.438, 22.554], [6.452, 4.192, 22.558], [8.164, 1.949, 18.503], [4.7, 7.042, 20.544], [8.832, 8.179, 16.375], [6.723, 8.352, 18.438], [2.984, 6.364, 18.786], [6.402, 5.809, 18.852], [4.702, 4.515, 20.744], [4.701, 8.293, 22.131], [4.409, 7.362, 14.192], [4.346, 8.93, 17.628], [8.202, 3.045, 22.132], [8.326, 7.121, 18.301], [6.38, 4.594, 16.824], [4.702, 9.765, 20.744], [2.898, 0.664, 18.835], [8.928, 4.27, 12.966], [4.836, 7.171, 18.481], [9.953, 0.38, 21.031], [1.206, 9.767, 20.744], [2.952, 5.63, 21.031], [8.201, 4.517, 20.742], [6.458, 0.654, 18.98], [3.579, 10.171, 14.894], [6.497, 3.137, 18.326], [9.922, 8.306, 18.73], [1.507, 3.8, 16.823], [9.952, 1.748, 22.504], [1.201, 7.041, 20.546], [3.171, 5.646, 15.718], [2.49, 7.418, 13.038], [8.044, 0.538, 16.991], [5.024, 10.314, 13.698], [0.445, 6.418, 16.56], [10.123, 9.846, 17.188], [8.185, 5.552, 16.922], [0.66, 2.064, 10.121], [4.374, 3.943, 12.65], [7.478, 1.234, 15.172], [0.499, 0.612, 12.359], [6.106, 1.507, 13.982], [1.261, 0.937, 16.801]]}, "run_times": ["melt and quench of 2 cells with the learned potential PET-MAD, 64 runs (156 atoms): 2,221 to 5,518 s each on 4 vCPUs (AMD EPYC, Intel Xeon).", "r²SCAN relaxation, 127 runs (156 atoms): 96 to 543 s each on 16 vCPUs (AMD EPYC, Intel Xeon).", "HSE06 single point, 4 runs (156 atoms): 345 to 803 s each on 16 vCPUs (AMD EPYC, Intel Xeon)."]}